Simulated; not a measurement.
{"formula": "LaScRhSi2", "space_group": "I-4m2", "property": "relaxed structure and formation energy", "method": {"name": "r²SCAN", "program": "dft", "known_error": "On alloys and other crystals with few anions or none in our tests, it missed measured formation enthalpies by 0.05 eV per atom and volumes by 1.5% on average. Its competing phases and elements may have used any of our builds. Put on one zero, their energies agreed within 0.13 meV per atom in nine of ten, but about one magnetic run in fifty ended in another state."}, "notes": ["A learned potential took the relaxation's first steps, and DFT finished it. No distortion of lower symmetry was looked for, except any that an order of spins or orbitals brings, so the crystal may be unstable against one.", "The hull is built from a list of measured and predicted phases of these elements, in the same method. Most of those were relaxed by a learned potential and then loosely by DFT, which in a few left the potential's cell as it was.", "In our tests the cohesive energies of 22 transition metals missed by 0.4 eV per atom on average, and a compound carries its elements' errors in proportion.", "The states at the Fermi level are averaged over about 0.1 eV.", "The formation energy is relative to double hcp La, hcp Sc (ferromagnetic in r²SCAN, unlike the real metal; the moments lower that metal by about 40 meV per Sc atom), fcc Rh and diamond Si.", "Our list of phases has no other structure of this formula, so none was compared."], "values": {"formation_energy_eV_per_atom": -0.956, "energy_above_hull_meV_per_atom": 72, "cohesive_energy_eV_per_atom": 5.5, "band_gap_eV": 0.0, "states_at_fermi_level_per_eV_per_atom": 0.52, "unenhanced_sommerfeld_coefficient_mJ_per_K2_per_mol_of_atoms": 1.24, "density_g_per_cm3": 5.81, "volume_Å3_per_atom": 19.59, "magnetic_order": "none", "dimensions_of_bonding": 3, "is_polar": false, "nearest_neighbours_Å": {"Si–Si": 2.44, "Rh–Si": 2.62, "Sc–Si": 2.62, "La–Si": 3.21}, "neighbours": {"La": "8 Si at 3.21 Å, 4 Sc at 3.48 Å and 4 Rh at 3.48 Å", "Sc": "4 Si at 2.62 Å, 4 Rh at 2.97 Å and 4 La at 3.48 Å", "Rh": "4 Si at 2.62 Å, 4 Sc at 2.97 Å and 4 La at 3.48 Å", "Si": "1 Si at 2.44 Å, 2 Sc at 2.62 Å, 2 Rh at 2.62 Å and 4 La at 3.21 Å"}, "lowest_mixture_of_other_formulas": [{"formula": "ScRhSi", "space_group": "Pnma", "share_of_atoms": 0.6, "formation_energy_eV_per_atom": -1.174, "structure_is_from": "the Materials Project"}, {"formula": "LaSi", "space_group": "Cmcm", "share_of_atoms": 0.4, "formation_energy_eV_per_atom": -0.809, "structure_is_from": "the Materials Project"}], "energy_above_that_mixture_meV_per_atom": 72}, "structure": {"cell": {"a": 4.199, "c": 11.108}, "sites": [["La", "2a", 0, 0, 0], ["Sc", "2c", 0, 0.5, 0.25], ["Rh", "2d", 0, 0.5, 0.75], ["Si", "4e", 0, 0, 0.3904]], "relaxed_in": "r²SCAN", "before_relaxation": {"source": "a calculated one from the Alexandria database", "space_group": "I-4m2", "cell": {"a": 4.197, "c": 11.143}, "sites": [["La", "2a", 0, 0, 0], ["Sc", "2c", 0, 0.5, 0.25], ["Rh", "2d", 0, 0.5, 0.75], ["Si", "4e", 0, 0, 0.3914]]}}, "notes_on_the_results": {"notes": ["No lower state came from starting with parallel or opposed spins."]}, "run_times": {"relaxation_and_ground_state": ["The learned potential PET-MAD, first guess at the structure, which DFT may not use (5 atoms): 11 s on 4 vCPUs (AMD EPYC).", "r²SCAN single point, 10 runs: from 7 s (5 atoms, 400 k-points, light settings) to 23 s (10 atoms, 200 k-points, spin-polarised, light settings) on 4 vCPUs (AMD EPYC), summing to 2.1 min.", "r²SCAN single point (10 atoms, 288 k-points, spin-polarised, light settings): 15 s on 16 vCPUs (AMD EPYC).", "r²SCAN relaxation (5 atoms, 400 k-points, 4 steps): 13 s on 4 vCPUs (AMD EPYC).", "r²SCAN single point with band energies (5 atoms, 512 k-points, bands at 187 k-points): 18 s on 4 vCPUs (AMD EPYC).", "Together these used 15 vCPU-minutes."]}}